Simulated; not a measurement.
{"formula": "RbFeCl3", "space_group": "C2/c", "property": "lattice thermal conductivity", "of": {"temperature_K": 600}, "method": {"name": "the phonons' Boltzmann equation with three-phonon, four-phonon and isotope scattering but none by spins, and wave-like tunnelling between branches, on forces from r²SCAN+U", "program": "The DFT code, phono3py 4.13 and FourPhonon 1.3, with our own scripts for the force constants", "known_error": "Our test against measurement left out runs that failed such a check."}, "notes": ["The crystal is taken as perfectly ordered, and any mixing of its elements on one kind of site, as in a solid solution, would usually lower the conductivity, and greatly if their masses differ widely.", "An element's sites are numbered in the order in which the structure lists them.", "Wavevectors q are in the reciprocal axes of the conventional cell.", "The remaining notes are on the crystal's structure and ground state.", "In our tests on five chlorides and bromides, the gap in r²SCAN with a U was up to 1.5 eV too narrow.", "r²SCAN+U can choose the wrong magnetic order, or give one to a crystal that really has none.", "With a U, an order of the d orbitals can distort a crystal far more than it really does."], "caution": "Some of these results are doubtful; see the notes after them.", "structure": {"cell": {"a": 7.06, "b": 12.34, "c": 6.044, "beta": 92.22}, "sites": [["Rb", "4e", 0, 0.3307, 0.25], ["Fe", "4a", 0, 0, 0], ["Cl", "4e", 0, 0.838, 0.25], ["Cl", "8f", 0.2425, 0.0796, 0.2731]], "relaxed_in": "r²SCAN+U (U = 2.5 eV on Fe)", "starting_structure": "a calculated one from the Materials Cloud three-dimensional crystals database, as copied in the data set Massive Atomic Diversity"}, "values": {"conductivity_W_per_m_K": null}, "ground_state": {"method": "r²SCAN+U", "program": "dft", "energy_above_hull_meV_per_atom": 0, "magnetic_order": "antiferromagnetic"}, "notes_on_the_results": {"notes": ["Those differ slightly, which adds to the error of any difference between the runs, and can by itself fail a check.", "The conductivity isn't settled, since the fitted force constants miss the harmonic forces by 18.7%, where the limit is 15%. That is a failure of the fit, which in a magnet or a metal can come of the electrons changing their state as the atoms move.", "In displacements as large as thermal motion's at 600 K the cubic forces are 37.8% of the harmonic ones, and we trust force constants of the lattice at rest only up to 30%. Its phonons' widths are on average 16.9% of their frequencies, counting none as over 100%, where we trust this perturbation theory only up to 8%. The solution itself came to 0.55 W/(m K), as a mean over directions. That and the figures below may be far off, and count as no values. In our tests, crystals that were too anharmonic mostly came out at 0.4 to 0.9 times their measured conductivities, but CuI at 4 times. The force constants were fitted to the forces in 70 randomly displaced supercells, with Born charges found by perturbation theory with PBEsol+U, on the crystal as relaxed in that, with a U of 3.5 eV on Fe.", "By direction, the solution came to 0.34 W/(m K) along a, 0.32 along b and 1.00 along c.", "The forces are those of the antiferromagnetic state that was calculated, at 0 K. Its spins or orbitals then have less symmetry than the crystal, so the fit averages the force constants over their domains, and misses the harmonic forces by 18.7%. Heat that the spins carry is left out, and so is their scattering of phonons. That scattering would lower the lattice's part, above all where the spins are disordered. In our test at 300 K, MnF₂, MnO and MnTe, and NiO and Fe₂O₃ with a U, came out at 0.7 to 1.4 times their measured conductivities, but Cr₂O₃ at 3.4 times.", "The heat capacity is 1.56 MJ/(m³ K). In displacements as large as classical thermal motion's, the cubic forces are 38% of the harmonic ones. The strongest bonds set that figure, which says little of a loosely held atom. Over all the modes, most of which carry little heat, the phonons' widths are on average 16.9% of their frequencies. Four-phonon collisions make 10% of the scattering of those that carry the heat.", "Half of the heat is carried by phonons below 51 cm⁻¹, and nine tenths below 182, in a spectrum that reaches 289. Half is carried by free paths of over 1.7 nm, in modes that hold 3.6% of the heat capacity. Half is carried by phonons that are faster than 1.9 km/s, and half by those that live longer than 0.76 ps. These medians follow whichever modes still carry the heat, so more scattering can raise them. Those figures are of the mean over directions. In the worst one, half of the heat is carried by modes that hold 0.46% of the heat capacity, and the carriers' velocities have a median component that way of 1.3 km/s, and their lifetimes a median of 1.5 ps. In the best, those are 3.1%, 2.0 km/s and 0.58 ps.", "By frequency, in steps of 25 cm⁻¹ from zero, the shares of the heat are 25, 23, 11, 12, 10, 4, 3, 3 and 4%, with 3% above 225. By branch, counted from the lowest at each wavevector, the first 6 carry 15, 12, 14, 5, 6 and 2%, and the other 24 together 46%.", "These are the 8 modes with the largest shares of the heat on this mesh of 990 wavevectors, each with its number of equivalent wavevectors, its frequency, speed and lifetime, and their joint share: branch 3 at q = (1/9, 0, 0), ×2, 17 cm⁻¹, 3.2 km/s, 9.5 ps, 1.8%; branch 3 at q = (0, 1/5, 0), ×2, 18 cm⁻¹, 3.3 km/s, 6.4 ps, 1.3%; branch 2 at q = (1/9, 1/5, −1/11), ×4, 17 cm⁻¹, 2.7 km/s, 5.9 ps, 1.2%; branch 3 at q = (0, 0, 1/11), ×2, 19 cm⁻¹, 3.5 km/s, 5.7 ps, 1.2%; branch 3 at q = (1/9, 1/5, 0), ×4, 24 cm⁻¹, 3.1 km/s, 3.6 ps, 1.1%; branch 3 at q = (0, 1/5, 1/11), ×4, 21 cm⁻¹, 2.9 km/s, 3.7 ps, 1.0%; branch 2 at q = (0, 1/5, 0), ×2, 10 cm⁻¹, 1.8 km/s, 11 ps, 0.7%; branch 2 at q = (0, 1/5, 1/11), ×4, 16 cm⁻¹, 2.1 km/s, 4.9 ps, 0.7%. The modes nearest Γ also stand for the longer waves that the mesh misses, so their shares, and those of the lowest frequencies, depend on the mesh.", "It would be 7% higher without four-phonon scattering, the same with one isotope of each element, and 1% lower by relaxation times, which treat every collision as resisting the flow. Tunnelling between modes gives 42% of it, or 0.23 W/(m K), which is left out of the shares of the heat above. Our own correction for the longest sound waves, which phono3py's mesh samples poorly, gives 4% of the conductivity. In grains of 100 nm, whose walls scatter every phonon, it is 0.54 W/(m K), or 98% as much. That includes 0.23 W/(m K) of tunnelling, which was calculated again with the walls' scattering added to the modes' widths. Of the heat in those grains, tunnelling aside, half is carried below 53 cm⁻¹ and nine tenths below 186, and the lowest three branches carry 39%. With tunnelling, the conductivity within such a grain is 0.33 W/(m K) along a, 0.31 along b and 0.98 along c. Tunnelling isn't calculated again for the mean values without four-phonon scattering and with one isotope of each element, but is held at 0.23 W/(m K).", "By the fitted force constants, the lowest optical mode at Γ is 39 cm⁻¹, moving the atoms mostly along c, with 65% of its kinetic energy on Rb, 22% on Cl (15% on Cl2) and 13% on Fe; and the lowest mode of the waves that double the cell, at q = (1/2, 1/2, 0), is 18 cm⁻¹, moving the atoms mostly along c, with 61% of its kinetic energy on Cl (41% on Cl2 and 20% on Cl1) and 34% on Fe. Under 40 cm⁻¹ the fit can be off by tens of cm⁻¹, and can hide a weak instability. A mode can be low because its atoms are heavy, so these shares needn't show which atom is held most loosely.", "At 600 K its phonons are strongly damped. Heat then also shifts their frequencies, which is left out, and can change the value by a third or more.", "In its harmonic spectrum, by frozen waves, a mode at Γ or on the zone's boundary is too soft, beside the calculation's noise, to be sure of its frequency or that it's real.", "The remaining notes are on the crystal's structure and ground state.", "The crystal's relaxation began in space group P6_3/mmc with 10 atoms in the primitive cell, and didn't keep that symmetry."]}, "run_times": {"this_property": ["Drawing of randomly displaced supercells: 2 s on 4 vCPUs (AMD EPYC).", "r²SCAN+U single point, 56 runs (spin-polarised): from 54 s (60 atoms, 2 k-points) to 6.6 min (100 atoms, 4 k-points) on 16 vCPUs (AMD EPYC), summing to 2.4 h.", "r²SCAN+U single point, 2 runs (60 atoms, 1 k-point, spin-polarised): 60 s to 2.0 min each on 4 vCPUs (AMD EPYC).", "r²SCAN+U single point, 7 runs (spin-polarised): from 15 min (100 atoms, 1 k-point) to 35 min (80 atoms, 2 k-points) on 16 vCPUs (AMD EPYC), summing to 3.1 h.", "r²SCAN+U single point, 9 runs (spin-polarised): from 25 min (80 atoms, 4 k-points) to 74 min (100 atoms, 4 k-points) on 32 vCPUs, summing to 6.1 h.", "r²SCAN+U single point, with its SCF unconverged, 9 runs (spin-polarised): from 12 min (100 atoms, 2 k-points) to 32 min (100 atoms, 4 k-points) on 16 vCPUs (AMD EPYC), summing to 2.6 h.", "PBEsol+U single point, 4 runs (20 atoms, spin-polarised): from 9 s (12 k-points, light settings) to 48 s (18 k-points) on 4 vCPUs (AMD EPYC), summing to 1.8 min.", "PBEsol+U search for the lowest filling of the orbitals, 2 runs (20 atoms, spin-polarised, light settings): 48 s (8 k-points) and 75 s (6 k-points) on 4 vCPUs (AMD EPYC).", "PBEsol+U relaxation, 3 runs (20 atoms, spin-polarised): from 64 s (18 k-points, 13 steps) to 2.8 min (24 k-points, 10 steps) on 16 vCPUs (AMD EPYC), summing to 5.0 min.", "PBEsol+U single point with band energies, 2 runs (20 atoms, 96 k-points, spin-polarised): 65 s (bands at 81 k-points) and 78 s (bands at 91 k-points) on 16 vCPUs (AMD EPYC).", "PBEsol+U DFPT permittivity and Born charges with their ground state (20 atoms, 36 k-points, 4×4×4 k-mesh for the field's response in a reduced basis, spin-polarised): 6.0 min on 16 vCPUs (AMD EPYC).", "phono3py and FourPhonon, phonon Boltzmann transport with three-phonon scattering and randomly sampled four-phonon processes, after a fit of force constants to given forces (10 atoms, 990 three-phonon q-points): 9.3 min on 16 vCPUs (AMD EPYC).", "Together these used 332 vCPU-hours."]}}